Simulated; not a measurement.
{"formula": "Tl2Au2UTe4", "space_group": "C2/m", "property": "Bader charges", "method": {"name": "r²SCAN+rVV10, with Bader's analysis of the density", "program": "our DFT code", "known_error": "In our tests on over 100 crystals, our DFT code's and VASP's mean charges of an element differed by 0.01 e in the median, and by about 0.3 e at most, in perchlorates, where our DFT code's match a calculation with all the electrons."}, "notes": ["Sites are numbered by element in the order of the structure's list, and are given only where an element's atoms differ by 0.05 e or more.", "A Bader charge is not an oxidation state: in a salt it's usually smaller, and in an alloy it also counts how the atoms share the space.", "Our own script averages the atoms' charges, and gives any maximum of the density on a bond between two like atoms of a non-metal or metalloid to those atoms.", "The values leave out spin–orbit coupling.", "The remaining notes are on the crystal's structure and ground state.", "A partly filled 5f shell has several states in r²SCAN, and a calculation can end in one that is up to 0.1 eV per atom above the lowest, with another gap and another ranking of the magnetic orders.", "The ground state's moments on uranium are the spins alone, without the orbital moments that spin–orbit coupling brings. The real moments on uranium, and their order, may be quite different, or they may vanish.", "Without spin–orbit coupling, a narrow gap in r²SCAN+rVV10 of a compound of Sb, Te, Hg or Tl can be too wide as well as too narrow.", "r²SCAN+rVV10 can choose the wrong magnetic order, or give one to a crystal that really has none."], "caution": "The crystal's structure or ground state is in some doubt; see the notes after the results.", "structure": {"cell": {"a": 15.63, "b": 4.353, "c": 8.515, "beta": 110.16}, "sites": [["Tl", "4i", 0.1322, 0, 0.5822], ["Au", "4i", 0.3189, 0, 0.0062], ["U", "2a", 0, 0, 0], ["Te", "4i", 0.202, 0, 0.2136], ["Te", "4i", 0.4873, 0, 0.2507]], "relaxed_in": "r²SCAN+rVV10", "starting_structure": "a calculated one from the Alexandria database"}, "values": {"mean_charges_e": {"Tl": 0.5, "Au": -0.29, "U": 1.73, "Te": -0.54}, "charges_of_unlike_sites_e": {"Te1": -0.38, "Te2": -0.69}, "mean_basin_volumes_Å3": {"Tl": 30.8, "Au": 23.8, "U": 22.1, "Te": 35.2}}, "ground_state": {"method": "r²SCAN+rVV10", "program": "our DFT code", "energy_above_hull_meV_per_atom": 12, "magnetic_order": "antiferromagnetic"}, "notes_on_the_results": {"notes": ["The remaining notes are on the crystal's structure and ground state.", "Relaxing the crystal in its magnetic order failed or led to another order, so its structure is not its own minimum.", "The ground state's band edges weren't searched for again with spin–orbit coupling, so its gap with that may be too wide."]}, "run_times": {"this_property": ["Our DFT code, r²SCAN+rVV10 single point with Bader charges, with its SCF unconverged (18 atoms, 180 k-points, spin-polarised): 6.3 min on 16 vCPUs (AMD EPYC).", "Our DFT code, r²SCAN+rVV10 single point with Bader charges (18 atoms, 180 k-points, spin-polarised): 23 min on 32 vCPUs (Intel Xeon).", "Together these used 14 vCPU-hours."]}}